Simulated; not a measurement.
{"fragment": "Al(CH3)2Cp", "formula": "AlC7H11", "abbreviations": {"Cp": "cyclopentadienyl, C5H5"}, "face": "θ-CuAl₂(001)", "about": "Part of a network of reactions for the thermal atomic layer deposition of CuAl2 on itself. The slab was cut from the crystal at rev-vdW-DF2's lattice (a = 6.044, c = 4.870 Å), and is 7.1 Å thick, with its lowest 55% of atoms held and Al outermost. In rev-vdW-DF2 it had the lowest surface energy of 29 endings of 9 low-index faces that aren't polar, each in its smallest cell, at chemical potentials midway between those of the film's equilibria with its two neighbouring solids. In rev-vdW-DF2's tests of this slab with Cl, CO and an adatom, a finer k-mesh than the energies' moved an energy of adsorption by up to 0.07 eV (5.8%), a wider cell (where the site was the same) by 0.02 eV (1.8%), and more held layers by 0.10 eV (8.0%), where the percentages are of those energies' mean size. The film is taken to be this form of the crystal, though it may grow in another, or be amorphous.", "method": "Plane-wave PAW DFT. rev-vdW-DF2 made the structures and vibrations, from starts that learned potentials proposed, and r²SCAN+rVV10, optB88-vdW and RPBE are single points on those structures. optB88-vdW is close kin to rev-vdW-DF2, so their agreement shows little, and RPBE has no dispersion, so it binds large fragments too weakly. A star marks what is adsorbed. Each fragment is alone in its cell on a clean face, where a film that grows is crowded and rough. Energies are electronic, with no zero-point energy unless they say so. The slab is Al64Cu24, with its lowest 48 atoms held, in a cell of 1.46 nm² by 25 Å, with a dipole correction. Its k-mesh is 3×3 for structures and 3×3 for energies, which are extrapolated from a Gaussian smearing of 0.2 eV. Each energy had a search for lower electronic states. rev-vdW-DF2's also tested for a magnet, and the other methods have spin only where it found one. Free molecules and solids were relaxed in rev-vdW-DF2 too, in cells and meshes of their own, and each method has one cutoff for them and the slab. Atoms count as bonded within 1.22 times the sum of their covalent radii plus 0.1 Å, and hollows of different stacking aren't told apart. Wavenumbers are with the slab held still, so by the reduced mass the stretch of a bond to one of its atoms is too low, by up to about half where that atom is much the lighter.", "search": "The learned potential PET-MAD relaxed 112 starts, which were made by docking it at random sites. It then tried 96 changes to the lowest. Another learned potential relaxed 144 more starts. DFT relaxed 5 of the proposed structures.", "known_errors": ["Against 9 binding energies of H, O and small molecules on Ru, Rh and Ir, derived from measurements, the mean absolute error was 0.33 eV (29% of the mean size) in rev-vdW-DF2, 0.49 (43%) in r²SCAN+rVV10, 0.33 (29%) in optB88-vdW and 0.29 (25%) in RPBE. In rev-vdW-DF2, all of them were too strong. RPBE's error is mostly that of NH₃ and two alkanes, which it binds too weakly or not at all. In rev-vdW-DF2, 7 differences between them of over 0.2 eV (0.61 on average) were 25% off, and 100% had the right sign. So rev-vdW-DF2 missed our pass mark (0.2 eV and 25%, with differences under 50% off and 85% right in sign). Trends between faces are barely tested. No measured case had a halogen, a precursor or a large ligand, or was on Mo or a compound.", "In all 26 whole reactions that were checked against tabulated enthalpies (of metal halides, carbonyls and RuO₄), all four methods put the way from the gaseous precursor to the film too far uphill, by a mean 1.6 to 1.9 eV a molecule (47% to 57% of the mean size). Their spread doesn't show this error, and how it's shared among the steps is unknown.", "A random 75 early fragments were searched again, about three times as hard and from another seed. In rev-vdW-DF2 that found a state over 0.1 eV lower (3% of a mean formation energy) in 6 of them, by at most 0.8 eV. The larger ones among them had had about 50 to 65 starts on PET-MAD, where later ones have 112."], "first_starts_that_became_something_else_on_PET-MAD": {"Al(CH3)(Cp)* + CH3*": 6, "Al(cyclo[CH2CHCHCHCHCH])(CH3)* + H*": 2, "Al(CH3)2* + (Cp)*": 1}, "adsorption_energy_eV": {"reaction": "Al(CH3)2Cp(g) → Al(CH3)2(Cp)*", "rev-vdW-DF2": -1.01, "r²SCAN+rVV10": -1.21, "optB88-vdW": -1.01, "RPBE": 0.44, "range": "1.65 eV, 180% of their mean size (0.20 eV without RPBE)", "signs": "differ, but only by RPBE's"}, "formation_energy_eV": {"reaction": "Al(solid) + 7 CH4(g) → Al(CH3)2(Cp)* + 8.5 H2(g)", "rev-vdW-DF2": 6.04, "r²SCAN+rVV10": 6.67, "optB88-vdW": 5.83, "RPBE": 8.25, "range": "2.42 eV, 36% of their mean size (0.84 eV without RPBE)", "signs": "agree"}, "desorption": {"about": "Whole, by detailed balance with an ideal gas, assuming that every collision sticks with no barrier, on 15 sites a nm². It may react sooner. The adsorbate's atoms vibrate harmonically on a rigid slab, with imaginary modes and those under 50 cm⁻¹ raised to that, which understates the entropy of what is loosely bound.", "°C": [200, 300, 400], "rev-vdW-DF2_zero_point_change_on_adsorbing_eV": -0.04, "free_energy_of_adsorption_at_10_Pa_eV": {"rev-vdW-DF2": [0.5, 0.82, 1.13], "r²SCAN+rVV10": [0.29, 0.61, 0.93], "optB88-vdW": [0.49, 0.81, 1.13]}, "log10_rate_constant_per_s": {"rev-vdW-DF2": [9.2, 11.0, 12.3], "r²SCAN+rVV10": [7.0, 9.2, 10.7], "optB88-vdW": [9.1, 11.0, 12.2], "range": [2.2, 1.8, 1.6]}, "unbound_at_this_structure_or_too_weakly_bound_for_a_rate_in": ["RPBE"]}, "in_rev-vdW-DF2": {"bonded": "Al to 2 Al and 1 Cu; C to 1 Al (×4)", "bonds_to_the_slab_Å": {"Al1–Al(s)": [2.68, 2.82], "Al1–Cu(s)": [2.71], "C2–Al(s)": [2.24], "C12–Al(s)": [2.1], "C16–Al(s)": [2.33], "C18–Al(s)": [2.07]}, "own_bonds_Å": {"Al1–C2": 2.15, "Al1–C6": 2.01, "Al1–C10": 1.99, "C10–C12": 1.55, "C12–C14": 1.46, "C14–C16": 1.39, "C10–C18": 1.55, "C16–C18": 1.51}, "bader_charge_e": -1.64, "bader_charges_e": {"Al1": 2.03, "C2": -0.9, "C6": -0.72, "C10": -0.61, "C12": -0.52, "C14": -0.12, "C16": -0.34, "C18": -0.57}, "work_function_eV": {"clean": 4.06, "with_it": 3.77}, "d_band_centre_of_the_bonded_atoms_when_clean_eV": -3.8, "largest_move_of_a_slab_atom_Å": 0.42, "wavenumbers_cm-1": "75 83 101 113 127 142 145 173 199 239 245 267 293 305 394 422 518 554 556 562 625 642 672 709 717 774 802 877 887 917 948 970 995 1053 1073 1137 1157 1188 1197 1232 1293 1378 1383 1389 1400 1430 2766 2886 2889 2935 2957 2973 2976 3010 3014 3061 3081", "poses_and_their_eV_above_it_on_the_structures_mesh": [["Al to 2 Al and 1 Cu; C to 1 Al (×4)", 0.0], ["Al to 2 Al; C to 1 Al (×4)", 0.07], ["Al to 2 Al; C to 1 Al (×3)", 0.17], ["Al to 2 Al and 1 Cu; C to 1 Al (×4)", 0.18]], "structure_Å": "Al1 0.00 0.00 1.88; C2 -1.57 1.35 2.47; H3 -2.57 1.72 2.19; H4 -1.05 2.17 2.99; H5 -1.82 0.56 3.21; C6 1.55 0.84 2.84; H7 1.12 1.05 3.85; H8 1.95 1.80 2.47; H9 2.39 0.14 2.98; C10 -0.47 -1.80 2.58; H11 -0.32 -1.78 3.69; C12 -1.93 -2.24 2.29; H13 -2.72 -1.75 2.88; C14 -1.90 -3.70 2.41; H15 -2.77 -4.33 2.62; C16 -0.61 -4.18 2.21; H17 -0.29 -5.21 2.41; C18 0.32 -3.01 2.02; H19 1.31 -3.17 2.47; Cu(s) -0.27 -0.43 -0.78; Al(s) -1.38 1.63 0.26; Al(s) 2.00 0.41 -0.06; Al(s) -2.37 -1.65 0.33; Al(s) -1.42 -4.68 0.08; Al(s) 0.75 -2.62 0.03"}, "notes_on_the_results": {"doubts": ["It has a ring that lies on the slab, and holds its Al by only one carbon, so it's well on the way to splitting."]}, "run_times": ["a search for a fragment's poses with the learned potential PET-MAD (107 atoms): 1,283 s on 16 vCPUs (AMD EPYC).", "relaxations with a learned potential, and not DFT (107 atoms): 37 s on one shared H100.", "rev-vdW-DF2 relaxation of a slab, 6 runs (88 to 107 atoms): 45 to 279 s each on 16 vCPUs (AMD EPYC).", "rev-vdW-DF2 single point on a slab, with a search for lower electronic states, 4 runs (88 to 107 atoms): 29 to 375 s each on 16 vCPUs (AMD EPYC).", "r²SCAN+rVV10 single point on a slab, with a search for lower electronic states, 2 runs (88 to 107 atoms): 112 to 253 s each on 16 vCPUs (AMD EPYC).", "optB88-vdW single point on a slab, with a search for lower electronic states, 2 runs (88 to 107 atoms): 32 to 82 s each on 16 vCPUs (AMD EPYC).", "RPBE single point on a slab, with a search for lower electronic states, 2 runs (88 to 107 atoms): 34 to 36 s each on 16 vCPUs (AMD EPYC).", "rev-vdW-DF2 force constants of an adsorbate by finite differences in the DFT code, 4 runs (107 atoms): 529 to 1,036 s each on 16 vCPUs (AMD EPYC)."]}